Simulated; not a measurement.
{"fragment": "SiH3CH3", "formula": "SiCH6", "covered_by": "tmm*, 2 in the cell, or 2.1 a nm²", "abbreviations": {"tmm": "trimethylenemethane, C4H6"}, "face": "CsCl-type RuSi(110)", "about": "Part of a network of reactions for the thermal atomic layer deposition of RuSi on itself. The slab was cut from the crystal at rev-vdW-DF2's lattice (a = 2.931 Å), and is 6.3 Å thick, with its lowest 50% of atoms held and Ru and Si outermost. In rev-vdW-DF2 it had the lowest surface energy of 8 endings of 5 low-index faces that aren't polar, each in its smallest cell, at chemical potentials midway between those of the film's equilibria with its two neighbouring solids. In rev-vdW-DF2's tests of this slab with Cl, CO and an adatom, a finer k-mesh than the energies' moved an energy of adsorption by up to 0.03 eV (1.5%), a wider cell (where the site was the same) by 0.02 eV (1.1%), and more held layers by 0.04 eV (2.2%), where the percentages are of those energies' mean size. The film is taken to be this form of the crystal, though it may grow in another, or be amorphous.", "method": "Plane-wave PAW DFT in our DFT code. rev-vdW-DF2 made the structures and vibrations, from starts that learned potentials proposed, and r²SCAN+rVV10, optB88-vdW and RPBE are single points on those structures. optB88-vdW is close kin to rev-vdW-DF2, so their agreement shows little. RPBE has no dispersion, so it binds large fragments too weakly, to the slab and to each other. A star marks what is adsorbed. Energies are electronic, with no zero-point energy unless they say so. PET-MAD ran with D3 dispersion. The slab is Ru32Si32, with its lowest 32 atoms held, in a cell of 0.97 nm² by 25 Å, with a dipole correction. Its k-mesh is 2×2 shifted for structures and 3×3 for energies, which are extrapolated from a Gaussian smearing of 0.2 eV. Each energy had a search for lower electronic states. rev-vdW-DF2's also tested for a magnet, and the other methods have spin only where it found one. In a bond or a structure the slab's atoms are marked (s) and the layer's (l), and z is from the slab's highest atom under the layer alone. Atoms count as bonded within 1.22 times the sum of their covalent radii plus 0.1 Å, and hollows of different stacking aren't told apart. Wavenumbers are with the slab held still, so by the reduced mass the stretch of a bond to one of its atoms is too low, by up to about half where that atom is much the lighter. The layer is held still too, so the stretch of a heavy atom's bond to one of its light atoms can be several times too low. The layer's copies are spectators, and whatever the equation names is added to them. Every structure has that same count, which stay whole on the slab but are arranged anew, and its energy is taken against the layer alone, as its own search arranged it, which needn't be the lowest way. What is added can squeeze the spectators into the rest of a small cell, which can cost more than on a wide face at this coverage. Only a metal atom that is added, bare or in a complex, may bond to spectators, and not if one of its ligands is their like. Any other bond to one counts as another species, and so as another step. Whether such a layer would form, or last at a process's temperature, isn't tested here.", "the_layer_alone_in_rev-vdW-DF2": {"copies_by_their_bonds": {"C to 1 Ru (×2); C to 1 Si": 2}}, "known_errors": ["Against 9 binding energies of H, O and small molecules on Ru, Rh and Ir, derived from measurements, the mean absolute error was 0.33 eV (29% of the mean size) in rev-vdW-DF2, 0.49 (43%) in r²SCAN+rVV10, 0.33 (29%) in optB88-vdW and 0.29 (25%) in RPBE. In rev-vdW-DF2, all of them were too strong. RPBE's error is mostly that of NH₃ and two alkanes, which it binds too weakly or not at all. In rev-vdW-DF2, 7 differences between them of over 0.2 eV (0.61 on average) were 25% off, and 100% had the right sign. So rev-vdW-DF2 missed our pass mark (0.2 eV and 25%, with differences under 50% off and 85% right in sign). Trends between faces are barely tested. No measured case had a halogen, a precursor or a large ligand, or was on Mo or a compound.", "That check is of clean faces. Among spectators only two values were checked, water's binding among O on Ru and CO's barrier to burning among O on Rh (with 0.44 of a layer, against the measured 0.5), and the mean absolute error was 0.18 eV (20% of the mean size) in rev-vdW-DF2, 0.33 (37%) in r²SCAN+rVV10, 0.18 (21%) in optB88-vdW and 0.27 (30%) in RPBE. These are too few for a pass.", "A lower arrangement may exist. A fragment that is no step's reactant has seldom had such a start.", "Of 161 random states and tops on covered faces, a search twice as long from another seed found one lower by over 0.1 eV for 29 (18%), by 1.12 eV at most, and only a higher one for 25. It found one for 1 of the 2 that had none.", "In 14 random cases with no spin in the narrower cells, VASP's r²SCAN+rVV10 gave the saddles' heights over their two ends within 0.008 eV of this program's on average (1.0% of their mean size), and 0.04 eV at worst."], "search": "The learned potential PET-MAD relaxed 56 starts, and then 32 changes to the lowest. The starts brought the free molecule down onto the layer or into a hole in it, or took its poses from the clean face, so a lower form may lie behind a barrier. Some were set aside, as it broke up (11 starts). Another learned potential relaxed the lowest again. DFT relaxed 6 of the proposed structures.", "reaction": "SiH3CH3(g) → SiH3CH3*", "its_energy_eV": {"covered": {"rev-vdW-DF2": -1.53, "r²SCAN+rVV10": -1.71, "optB88-vdW": -1.37, "RPBE": -0.62, "range": "1.09 eV, 83% of their mean size (0.34 eV without RPBE)", "signs": "agree"}, "clean": {"rev-vdW-DF2": -1.65, "r²SCAN+rVV10": -1.86, "optB88-vdW": -1.47, "RPBE": -0.89}}, "rise_from_the_clean_face_eV": {"rev-vdW-DF2": 0.12, "r²SCAN+rVV10": 0.15, "optB88-vdW": 0.09, "RPBE": 0.27, "range": "0.18 eV, 114% of their mean size (0.06 eV without RPBE)", "signs": "agree"}, "entrance": "PET-MAD pressed the molecule through the layer onto the slab and lifted it off in several ways, and DFT relaxed only the highest point of the lowest one or two, with the height of its centre held and springs that keep its bonds from stretching far, which can raise it. A point whose layer then moved by over 0.8 Å is passed over, so the easiest way in may be lower. It lay 3.6 Å from the slab, and at -0.25 eV against the free molecule in rev-vdW-DF2. So no clear barrier over the gas was seen, but the potential may hide one further in. The layer moved by up to 0.5 Å in that relaxation, so a point further in may lie higher.", "in_rev-vdW-DF2": {"bonded": "Si to 2 Ru and 1 Si; H to 1 Ru (×2)", "bonded_on_the_clean_face": "Si to 2 Ru; H to 1 Ru (×2)", "bonds_to_the_slab_Å": {"Si5–Ru(s)": [2.43, 2.43], "Si5–Si(s)": [2.86], "H6–Ru(s)": [1.67], "H8–Ru(s)": [1.67]}, "own_bonds_Å": {"C1–H2": 1.09, "C1–H3": 1.1, "C1–H4": 1.1, "C1–Si5": 1.89, "Si5–H6": 1.86, "Si5–H7": 1.5, "Si5–H8": 1.86}, "bader_charge_e": 0.06, "bader_charges_e": {"C1": -0.69, "H2": 0.01, "H3": 0.01, "H4": 0.01, "Si5": 1.99, "H6": -0.3, "H7": -0.67, "H8": -0.3}, "work_function_eV": {"the_layer_alone": 4.26, "with_it": 3.97}, "wavenumbers_cm-1": "111 128 187 195 219 288 322 346 660 666 682 709 764 769 914 1227 1398 1407 1758 1769 2108 2937 3001 3067", "to_the_nearest_spectators_Å": ["H2–H(l) 1.95", "H7–H(l) 2.06"], "structure_Å": "C1 0.00 0.00 3.26; H2 0.88 -0.61 3.05; H3 0.32 0.86 3.87; H4 -0.70 -0.60 3.86; Si5 -0.90 0.64 1.73; H6 -1.87 -0.92 1.43; H7 -2.01 1.42 2.38; H8 0.25 2.07 1.43; Si(s) -2.44 1.73 -0.42; Ru(s) -1.56 -0.69 -0.20; Ru(s) 0.13 1.71 -0.20; H(l) 2.63 -0.27 2.25; H(l) -2.61 3.39 2.27"}, "doubts": ["Some of these results are doubtful; see the notes after them."], "notes_on_the_results": {"doubts": ["On PET-MAD 11 of 56 starts of SiH3CH3* broke up, so it may split where it reaches the slab, as most of those starts put it in a ready hole in the layer. Its state is only the lowest that stayed whole.", "On PET-MAD 20 of 40 starts of SiH3CH3* on the clean face broke up, so it may split as it lands. Its state is only the lowest that stayed whole."]}, "run_times": ["a search for a fragment's layers with the learned potential PET-MAD (124 atoms): 1,858 s on 16 vCPUs (AMD EPYC).", "anneals by molecular dynamics, and relaxations with a learned potential, and not DFT (84 atoms): 142 s on one shared H100.", "relaxations with a learned potential, and not DFT, 2 runs (84 to 92 atoms): 1 s each on one shared H100.", "rev-vdW-DF2 relaxation of a slab in our DFT code, 11 runs (84 to 92 atoms): 60 to 192 s each on 16 vCPUs (AMD EPYC, Intel Xeon).", "rev-vdW-DF2 single point on a slab in our DFT code, with a search for lower electronic states, 6 runs (84 to 92 atoms): 30 to 275 s each on 16 vCPUs (AMD EPYC, Intel Xeon).", "a search for a fragment's poses with the learned potential PET-MAD (72 atoms): 350 s on 16 vCPUs (AMD EPYC).", "a search for a fragment's poses among spectators with the learned potential PET-MAD (92 atoms): 565 s on 16 vCPUs (AMD EPYC).", "r²SCAN+rVV10 single point on a slab in our DFT code, with a search for lower electronic states, 4 runs (84 to 92 atoms): 95 to 154 s each on 16 vCPUs (AMD EPYC).", "optB88-vdW single point on a slab in our DFT code, with a search for lower electronic states, 4 runs (84 to 92 atoms): 39 to 106 s each on 16 vCPUs (AMD EPYC, Intel Xeon).", "RPBE single point on a slab in our DFT code, with a search for lower electronic states, 4 runs (84 to 92 atoms): 24 to 58 s each on 16 vCPUs (AMD EPYC, Intel Xeon).", "rev-vdW-DF2 force constants of an adsorbate by finite differences in our DFT code, 2 runs (92 atoms): 222 to 276 s each on 16 vCPUs (AMD EPYC).", "rev-vdW-DF2 relaxation with a molecule's height held in our DFT code, with the learned potential PET-MAD choosing the steps, 2 runs (92 atoms): 80 to 93 s each on 16 vCPUs (AMD EPYC)."]}